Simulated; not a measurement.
{"formula": "Nb3SBr7", "space_group": "P3m1", "property": "point defect", "of": {"defect": "Br vacancy", "site": ["Br", "3d", 0.5017, 0.4983, 0.2283]}, "method": {"name": "HSE06 supercell at one k-point, with the atoms held where r²SCAN+rVV10 left them after a search in PBEsol, and corrected for its size", "program": "VASP 6.6.1, with our DFT code for the band gap and the permittivities, and pydefect 0.10.1 for the correction", "known_error": "Seven anion vacancies' levels were 0.5 eV from measured ones on average."}, "notes": ["Charges from +3 to −1 were calculated, in a supercell of 55 atoms whose images lie 9.5 Å apart. There, at one mean-value k-point, away from Γ, VASP relaxed 16 defect structures with PBEsol, and then, with r²SCAN+rVV10, the best at each charge that the defect held. A relaxation stops, often at its first step in the second functional, once it is predicted to gain under 4 meV more in the first or 8 meV in the second, and that gain is counted. One that runs out of steps may have up to 50 meV left. The size correction (after Kumagai and Oba) uses a static permittivity of 5.2 to 9.4 by axis. Of three sites it is on the one that is lowest at a charge of +1, by 0.46 and 1.00 eV in PBEsol. Its other charges were started only there, and on another site its levels may differ.", "Each charge's spin was chosen at a k-point that splits degenerate levels, and in PBEsol unless another came close there, so a higher one may be the true one."], "caution": "Some of these results are doubtful; see the notes after them.", "structure": {"cell": {"a": 7.114, "c": 6.32}, "sites": [["Nb", "3d", 0.1347, 0.8653, 0], ["S", "1a", 0, 0, 0.2729], ["Br", "1b", "1/3", "2/3", 0.7775], ["Br", "3d", 0.5017, 0.4983, 0.2283], ["Br", "3d", 0.8308, 0.1692, 0.7324]], "relaxed_in": "r²SCAN+rVV10", "starting_structure": "a calculated one from the Materials Project"}, "values": {"host_band_gap_eV": 1.6, "stable_charges": [1, 0, -1], "transition_levels": [{"charges": "+1/0", "above_valence_band_eV": 1.2, "below_conduction_band_eV": 0.4}, {"charges": "0/-1", "above_valence_band_eV": null, "below_conduction_band_eV": null}]}, "ground_state": {"method": "r²SCAN+rVV10", "program": "our DFT code", "energy_above_hull_meV_per_atom": 0, "magnetic_order": "none"}, "notes_on_the_results": {"notes": ["VASP then ran HSE06 on three of the defect's structures and on the perfect cell, with the atoms held. Those are the states that were stable in r²SCAN or might become so, and the hybrid hasn't tested any other charge. The valence-band top is the perfect cell's highest level, moved by r²SCAN's step from its k-point to the true top, and the gap of 1.6 eV is HSE06's by our DFT code.", "A carrier that is widely spread in r²SCAN isn't shown to be localised in the hybrid. In so small a cell its exchange with itself and the size correction then make its level too deep, so that isn't settled.", "As the Fermi level rises through the gap, the defect's charge goes from +1 to 0, then −1. (+1/0) lies 1.20 eV above the valence-band top and 0.40 eV below the conduction-band bottom. (0/−1) isn't settled, and came out 1.31 eV above the valence-band top and 0.30 eV below the conduction-band bottom.", "Counting from the valence-band top, the study from r²SCAN+rVV10's energies, in the same gap, has (+1/−1) at 1.34 eV.", "At a charge of +1, its 2 nearest Nb (at first 2.70 Å away) move about 0.2 Å outwards. At a charge of 0, with one unpaired electron and 73% of the atoms' spin on three Nb, its 2 nearest Nb (at first 2.70 Å away) move about 0.2 Å outwards. At a charge of −1, with two unpaired electrons and 82% of the atoms' spin on six Nb, its 2 nearest Nb (at first 2.70 Å away) move about 0.15 Å outwards.", "The remaining notes are on the crystal's structure and ground state.", "At its size, the gap in r²SCAN+rVV10 is typically 20 to 40% too narrow, by our tests, and can be under half the real one."]}, "run_times": {"this_property": ["Our DFT code, r²SCAN single point, 2 runs (11 atoms): 9 s (48 k-points) and 15 s (162 k-points) on 4 vCPUs (AMD EPYC).", "Our DFT code, r²SCAN single point with band energies (11 atoms, 5×5×5 k-mesh, bands at 75 k-points): 10 s on 16 vCPUs (AMD EPYC).", "Our DFT code, r²SCAN single point with band energies (11 atoms, 5×5×5 k-mesh, bands at 29 k-points): 16 s on 4 vCPUs (AMD EPYC).", "Our DFT code, HSE06 single point with band energies (11 atoms, 80 k-points, bands at 1 k-point): 41 s on 16 vCPUs (AMD EPYC).", "Our DFT code, r²SCAN single point with band energies (11 atoms, 80 k-points, bands at 4 k-points): 9 s on 4 vCPUs (AMD EPYC).", "Our DFT code, r²SCAN DFPT Γ-point phonons, permittivity and Born charges with their ground state (11 atoms, 5×5×5 k-mesh, further k-points of its own for the field's response): 40 s on 16 vCPUs (AMD EPYC).", "pydefect, finite-size charge corrections, 19 runs: 2 to 3 s each on 4 vCPUs (AMD EPYC), summing to 46 s.", "Its runs, timed or not, include those on the perfect crystal, and the semilocal search for the defect's structures."]}}